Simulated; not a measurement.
{"formula": "YPdAg2", "space_group": "I4/mmm", "property": "relaxed structure and formation energy", "method": {"name": "r²SCAN", "program": "dft", "known_error": "On alloys and other crystals with few anions or none in our tests, it missed measured formation enthalpies by 0.05 eV per atom and volumes by 1.5% on average. Its competing phases and elements may have used one too. Put on one zero, their energies agreed within 0.13 meV per atom in nine of ten, but about one magnetic run in fifty ended in another state."}, "notes": ["A learned potential took the relaxation's first steps, and DFT finished it. No distortion of lower symmetry was looked for, except any that an order of spins or orbitals brings, so the crystal may be unstable against one.", "The hull is built from a list of measured and predicted phases of these elements, in the same method. Most of those were relaxed by a learned potential and then loosely by DFT, which in a few left the potential's cell as it was.", "In our tests the cohesive energies of 22 transition metals missed by 0.4 eV per atom on average, and a compound carries its elements' errors in proportion.", "The states at the Fermi level are averaged over about 0.1 eV.", "The formation energy is relative to hcp Y (ferromagnetic in r²SCAN, unlike the real metal; the moments lower it by about 40 meV per atom), fcc Pd (ferromagnetic in r²SCAN, unlike the real metal; the moments lower it by about 10 meV per atom) and fcc Ag.", "Our list of phases has no other structure of this formula, so none was compared."], "structure": {"cell": {"a": 4.053, "c": 9.184}, "sites": [["Y", "2a", 0, 0, 0], ["Pd", "2b", 0, 0, 0.5], ["Ag", "4d", 0, 0.5, 0.25]], "relaxed_in": "r²SCAN", "before_relaxation": {"source": "a calculated one from the Alexandria database", "space_group": "I4/mmm", "cell": {"a": 4.1, "c": 9.239}, "sites": [["Y", "2a", 0, 0, 0], ["Pd", "2b", 0, 0, 0.5], ["Ag", "4d", 0, 0.5, 0.25]]}}, "values": {"formation_energy_eV_per_atom": -0.479, "energy_above_hull_meV_per_atom": 13, "cohesive_energy_eV_per_atom": 3.97, "band_gap_eV": 0.0, "states_at_fermi_level_per_eV_per_atom": 0.32, "unenhanced_sommerfeld_coefficient_mJ_per_K2_per_mol_of_atoms": 0.76, "density_g_per_cm3": 9.05, "volume_Å3_per_atom": 18.85, "magnetic_order": "none", "dimensions_of_bonding": 3, "is_polar": false, "nearest_neighbours_Å": {"Ag–Ag": 2.87, "Y–Pd": 2.87}, "neighbours": {"Y": "4 Pd at 2.87 Å and 8 Ag at 3.06 Å [cuboctahedron]", "Pd": "4 Y at 2.87 Å and 8 Ag at 3.06 Å [cuboctahedron]", "Ag": "4 Ag at 2.87 Å, 4 Y at 3.06 Å and 4 Pd at 3.06 Å [cuboctahedron]"}, "lowest_mixture_of_other_formulas": [{"formula": "Y14Ag51", "space_group": "P-6", "share_of_atoms": 0.503, "formation_energy_eV_per_atom": -0.239, "structure_is_from": "the Materials Project"}, {"formula": "Y2Pd5Ag", "space_group": "Pbam", "share_of_atoms": 0.289, "formation_energy_eV_per_atom": -0.826, "structure_is_by_analogy": true}, {"formula": "YPdAg", "space_group": "Cmcm", "share_of_atoms": 0.209, "formation_energy_eV_per_atom": -0.641, "structure_is_from": "Alexandria"}], "energy_above_that_mixture_meV_per_atom": 13}, "notes_on_the_results": {"notes": ["The relaxed crystal is itself among the listed phases, one from Alexandria.", "No lower state came from starting with parallel or opposed spins."]}, "run_times": {"relaxation_and_ground_state": ["The learned potential PET-MAD, first guess at the structure, which DFT may not use (4 atoms): 14 s on 4 vCPUs (Intel Xeon).", "r²SCAN single point, 9 runs: from 6 s (4 atoms, 400 k-points, light settings) to 24 s (8 atoms, 216 k-points, spin-polarised, light settings) on 4 vCPUs (AMD EPYC), summing to 90 s.", "r²SCAN single point (8 atoms, 256 k-points, spin-polarised, light settings): 10 s on 16 vCPUs (AMD EPYC).", "r²SCAN relaxation (4 atoms, 512 k-points, 5 steps): 13 s on 4 vCPUs (AMD EPYC).", "r²SCAN relaxation (4 atoms, 3,200 k-points, 4 steps): 12 s on 16 vCPUs (AMD EPYC).", "r²SCAN single point with band energies (4 atoms, 600 k-points, bands at 284 k-points): 12 s on 4 vCPUs (AMD EPYC).", "Together these used 14 vCPU-minutes."]}}